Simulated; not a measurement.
{"formula": "Ca2ZnGa3", "space_group": "Fmmm", "property": "optical response and colour of a metal", "method": {"name": "r²SCAN", "program": "dft", "known_error": "In our tests on 21 metals, its reflectance near 633 nm missed the measured one by 4 percentage points in the median, but by 19 to 28 in copper, TiN and AuAl₂, and in an earlier test by 38 in VN."}, "notes": ["The spectrum is that of independent particles, without local fields or spin–orbit coupling. The free electrons' damping isn't calculated, but taken as 0.1 eV. The transitions between bands are smeared by 0.1 eV, and their lifetimes, which would smooth peaks and dips, are left out.", "A reflectance is a flat surface's at normal incidence, and the colour is that of its mirror reflection in daylight. They and ε are means over polarisations. The film is free-standing and has that mean ε, and the sunlight is AM1.5G. The sphere is far smaller than the wavelength, and a value for a range is a mean over photon energy. The dip is the lowest clear local minimum from 390 to 750 nm, and its place is only rough.", "The lowest plasmon is taken as the first energy at which ε₁ rises through zero with an ε₂ under 2, or under 5 if that zero is sharp. The strongest peak of energy loss can lie far higher. Over 8 eV ε₁ often grazes zero, so the plasmon can be many eV wide, and another zero could have counted. Its energy hasn't been tested against measurement."], "values": {"unscreened_plasma_energy_of_free_electrons_eV": 4.35, "least_unscreened_plasma_energy_over_polarisations_eV": 3.56, "polarisation_of_plasmon_and_onset": "along a", "lowest_plasmon_eV": 13.05, "interband_onset_eV": null, "reflectance_percent": {"450 nm": 49, "550 nm": 67, "633 nm": 70, "650 nm": 69}, "permittivity_at_633_nm": {"ε1": 0.26, "ε2": 28}, "dip_in_reflectance": {"wavelength_nm": 390, "reflectance_percent": 40}, "interband_ε2": {"0.5 eV": 59, "0.75 eV": 29, "1 eV": 12, "1.25 eV": 9.5, "1.5 eV": 18, "2 eV": 28, "3 eV": 8.6, "5 eV": 5.1}, "colour_CIELAB": {"L*": 85, "a*": -2, "b*": 15, "C*": 16}, "sunlight_absorbed_by_an_opaque_piece_percent": 37, "daylight_through_a_10_nm_film_percent": 22, "width_of_hyperbolic_range_eV": 0.34, "absorption_of_a_small_sphere_in_water_um2_per_um3": {"400 to 700 nm": 25, "700 to 1350 nm": 3.6}, "mean_interband_ε2_from_800_to_2500_nm": 21}, "structure": {"cell": {"a": 7.666, "b": 8.814, "c": 15.242}, "sites": [["Ca", "8f", 0.25, 0.25, 0.25], ["Ca", "8g", 0.2458, 0, 0], ["Zn", "8i", 0, 0, 0.1672], ["Ga", "8i", 0, 0, 0.3329], ["Ga", "16m", 0, 0.2489, 0.4163]], "relaxed_in": "r²SCAN", "starting_structure": "a calculated one from the Alexandria database"}, "ground_state": {"method": "r²SCAN", "program": "dft", "energy_above_hull_meV_per_atom": 19, "magnetic_order": "none"}, "notes_on_the_results": {"notes": ["The free electrons' plasma energy is 4.35 eV (5.5 along a, 3.7 along b and 3.6 along c). The plasmon is given for light polarised along a, where the crystal conducts best. That polarisation's ε₁ first rises through zero at 4.91 eV, but with an ε₂ of 3.5 that is too damped to count as a plasmon. With such a loss a zero counts only if its width is under a fifth of its energy, and this one's width is 2.68 eV. The lowest zero that is sharp, or has little loss, is the plasmon at 13.05 eV.", "Up to 8 eV, the mean ε₂ of the transitions between bands has local peaks of 28 at 2.0 eV and 12 at 3.5 eV. For light polarised along a, the ε₂ of the transitions between bands is already over 1 at 0.3 eV, the lowest energy that is looked at, so no onset is given. A clear window, in which it stays under 1 just above the plasmon, is looked for only where the plasmon lies under 5 eV.", "At 633 nm, by axis, ε is −9.6 + 3.0i along a, 5.9 + 40i along b and 4.4 + 42i along c. Depending on the polarisation, it reflects 84% along a, 62% along b and 63% along c, a contrast of 22 points.", "The absorption of a small sphere of it in water has no strong, clear peak between 0.5 and 5 eV, but rises to 82 μm² per μm³ by 5 eV. The sphere's plasmon needs ε₁ near −3.5 and a small ε₂.", "From 1.10 eV to 1.44 eV the crystal is hyperbolic: ε₁ is negative for one polarisation and positive for another, and in both larger in size than ε₂. The loss matters least at 1.20 eV, where ε is −39 + 10i along a, 16 + 9.0i along b and 14 + 8.5i along c. Its lower end is set by the positive ε₁, and just beyond it ε is 6.6 + 7.1i along b. Its upper end is set by the positive ε₁, and just beyond it ε is 22 + 23i along c.", "The remaining notes are on the crystal's structure and ground state.", "Another structure of this formula, one from the Materials Project in space group Cm, lies 19 meV per atom below the crystal."]}, "run_times": {"this_property": ["r²SCAN single point with independent-particle optics (12 atoms, 256 k-points, 167 bands, k·p interpolation between the k-points): 5.5 min on 4 vCPUs (Intel Xeon)."]}}